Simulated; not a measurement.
{"formula": "Ba2Zn(BO3)2", "space_group": "C2/m", "property": "phonon spectrum", "method": {"name": "harmonic phonons by finite displacements in r²SCAN", "program": "Our DFT code for the forces and phonopy 4.13 for the interpolation, with our own scripts for the force constants and sums", "known_error": "In our tests of r²SCAN, 11 of 136 crystals with a measured structure had an imaginary mode, and in 7 crystals whose lowest mode was at 20i to 73i cm⁻¹, VASP's lay within 9 cm⁻¹ of it."}, "notes": ["The force constants are from frozen waves at 6 distinct wavevectors, on a superlattice that is at least 10 Å across.", "The LO–TO splitting is from Born charges and ε∞ found by perturbation theory in our DFT code with r²SCAN.", "The optical frequencies at Γ are without the shift of the longitudinal modes.", "The zone's boundary is listed only where a wave doubles the cell.", "The dispersion's lines are in the reciprocal axes of the conventional cell, and run from Γ up to the wave that doubles the primitive cell. A point with * is interpolated, which is least sure for the lowest branches, and can make a real mode imaginary. At ζ = 0 the longitudinal modes have their shift for that direction.", "A negative frequency is an imaginary one.", "Wavevectors q are in the reciprocal axes of the conventional cell.", "The remaining notes are on the crystal's structure and ground state.", "The gap in r²SCAN is typically 20 to 30% too narrow, by our tests."], "caution": "Some of these results are doubtful; see the notes after them.", "values": {"has_imaginary_modes": true, "most_imaginary_frequency_cm-1": -25, "most_imaginary_at": "q = (1, 0, 1/2)", "highest_frequency_cm-1": 1329, "optical_frequencies_at_gamma_cm-1": [78, 87, 100, 105, 129, 148, 161, 182, 183, 209, 209, 224, 225, 230, 245, 254, 315, 318, 567, 567, 568, 576, 743, 779, 913, 924, 1152, 1192, 1204, 1220], "highest_longitudinal_frequency_at_gamma_cm-1": 1329, "frequencies_at_zone_boundary_cm-1": {"q = (1, 0, 1/2)": [-25, 66, 84, 102, 112, 124, 125, 146, 156, 166, 190, 212, 216, 229, 257, 265, 273, 274, 304, 308, 327, 567, 573, 595, 604, 753, 774, 904, 912, 1156, 1171, 1222, 1308], "q = (1/2, 1/2, 0)": [31, 56, 86, 94, 111, 121, 125, 139, 150, 187, 189, 200, 206, 219, 225, 258, 267, 302, 306, 322, 360, 568, 570, 598, 599, 744, 779, 894, 908, 1179, 1186, 1210, 1306], "q = (1/2, 1/2, 1/2)": [36, 72, 74, 86, 112, 134, 146, 149, 167, 182, 196, 203, 204, 213, 243, 262, 279, 280, 299, 325, 359, 562, 576, 596, 598, 755, 774, 900, 902, 1177, 1206, 1224, 1255], "q = (0, 0, 1/2)": [42, 43, 52, 69, 94, 106, 110, 150, 153, 180, 181, 182, 218, 224, 230, 240, 242, 244, 291, 320, 323, 561, 570, 573, 574, 761, 781, 918, 923, 1161, 1179, 1210, 1216], "q = (1, 0, 0)": [48, 76, 85, 94, 105, 107, 146, 148, 148, 155, 191, 199, 204, 220, 222, 257, 270, 271, 294, 331, 345, 561, 579, 596, 599, 746, 780, 906, 910, 1145, 1182, 1263, 1272]}, "dispersion_cm-1": {"(ζ, 0, 0)": {"ζ = 0": [0, 0, 0, 78, 87, 105, 116, 134, 148, 161, 182, 206, 209, 224, 225, 230, 245, 250, 315, 318, 323, 567, 567, 568, 583, 746, 779, 913, 924, 1152, 1192, 1204, 1321], "ζ = 1/2*": [46, 52, 64, 96, 97, 105, 125, 142, 146, 158, 182, 205, 209, 218, 232, 252, 256, 260, 298, 322, 334, 562, 575, 585, 590, 745, 779, 909, 918, 1148, 1187, 1225, 1305], "ζ = 1": [48, 76, 85, 94, 105, 107, 146, 148, 148, 155, 191, 199, 204, 220, 222, 257, 270, 271, 294, 331, 345, 561, 579, 596, 599, 746, 780, 906, 910, 1145, 1182, 1263, 1272]}, "(0, ζ, 0)": {"ζ = 0": [0, 0, 0, 78, 87, 100, 105, 129, 150, 161, 182, 183, 209, 209, 225, 230, 242, 254, 296, 318, 381, 567, 568, 572, 576, 743, 779, 913, 924, 1152, 1204, 1220, 1308], "ζ = 1/2*": [38, 58, 83, 96, 113, 124, 130, 134, 162, 173, 191, 195, 205, 215, 234, 255, 269, 299, 308, 321, 358, 573, 578, 587, 594, 744, 779, 895, 907, 1179, 1199, 1217, 1291], "ζ = 1": [48, 76, 85, 94, 105, 107, 146, 148, 148, 155, 191, 199, 204, 220, 222, 257, 270, 271, 294, 331, 345, 561, 579, 596, 599, 746, 780, 906, 910, 1145, 1182, 1263, 1272]}, "(0, 0, ζ)": {"ζ = 0": [0, 0, 0, 78, 87, 102, 105, 148, 161, 167, 182, 187, 209, 224, 225, 230, 231, 245, 315, 318, 328, 567, 567, 568, 576, 767, 779, 914, 924, 1152, 1192, 1204, 1223], "ζ = 1/4*": [26, 28, 52, 77, 81, 101, 109, 151, 162, 174, 182, 183, 219, 221, 224, 232, 236, 244, 306, 318, 326, 563, 568, 572, 575, 764, 781, 916, 923, 1155, 1187, 1206, 1220], "ζ = 1/2": [42, 43, 52, 69, 94, 106, 110, 150, 153, 180, 181, 182, 218, 224, 230, 240, 242, 244, 291, 320, 323, 561, 570, 573, 574, 761, 781, 918, 923, 1161, 1179, 1210, 1216]}}, "density_of_states": {"bin_width_cm-1": 100, "percent_of_modes": [12, 23, 21, 7, 0, 12, 0, 6, 1, 5, 0, 6, 6, 1], "percent_imaginary": 0.2}, "mean_frequency_cm-1": null, "zero_point_energy_meV_per_atom": null, "vibrational_entropy_J_per_K_mol_atoms": null, "isochoric_heat_capacity_J_per_K_mol_atoms": null}, "structure": {"cell": {"a": 9.507, "b": 5.258, "c": 6.246, "beta": 117.12}, "sites": [["Ba", "4i", 0.2132, 0, 0.6782], ["Zn", "2a", 0, 0, 0], ["B", "4i", 0.4292, 0, 0.2275], ["O", "4i", 0.2743, 0, 0.1883], ["O", "8j", 0.0084, 0.2721, 0.247]], "relaxed_in": "r²SCAN", "starting_structure": "a calculated one from the Alexandria database"}, "ground_state": {"method": "r²SCAN", "program": "our DFT code", "energy_above_hull_meV_per_atom": 19, "magnetic_order": "none"}, "notes_on_the_results": {"notes": ["There are imaginary modes at 1 of the 6 wavevectors that were calculated. The lowest calculated mode is 25i cm⁻¹ at q = (1, 0, 1/2). It has 52% of its kinetic energy on Zn and 44% on Ba. Zn moves furthest. So the crystal would distort at 0 K, unless zero-point motion prevents it. Heat can make such a structure stable, which harmonic phonons can't show.", "The sums over the modes don't count as values, since they need every mode to be real. With every imaginary mode, which is 0.2% of all, taken as a real one of the same size, the sums over the zone give a mean frequency of 437 cm⁻¹, a zero-point energy of 81.3 meV per atom, and at 298 K an entropy of 21.7 and a heat capacity of 17.5 J/(K·mol of atoms). The lowest gap in the spectrum runs from 381 to 561 cm⁻¹.", "The remaining notes are on the crystal's structure and ground state.", "The crystal lies 19 meV per atom above another structure of this formula, in space group Pca2_1."]}, "run_times": {"this_property": ["Our DFT code, r²SCAN single point, 92 runs: from 14 s (11 atoms, 96 k-points) to 41 s (22 atoms, 48 k-points) on 4 vCPUs (Intel Xeon), summing to 44 min.", "Our DFT code, r²SCAN DFPT permittivity and Born charges with their ground state (11 atoms, 72 k-points, further k-points of its own for the field's response): 17 s on 16 vCPUs (Intel Xeon).", "phonopy, phonon spectrum and thermal properties from given force constants (11 atoms): 5 s on 4 vCPUs (AMD EPYC).", "phonopy, phonon density of states from given force constants (11 atoms): 3 s on 4 vCPUs (AMD EPYC).", "phonopy, phonon dispersion from given force constants (11 atoms): 1 s on 4 vCPUs (AMD EPYC).", "Together these used 3.0 vCPU-hours."]}}